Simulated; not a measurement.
{"formula": "Sn2ICl3", "space_group": "C2/m", "property": "Bader charges", "method": {"name": "r²SCAN+rVV10, with Bader's analysis of the density", "program": "our DFT code", "known_error": "In our tests on over 100 crystals, our DFT code's and VASP's mean charges of an element differed by 0.01 e in the median, and by about 0.3 e at most, in perchlorates, where our DFT code's match a calculation with all the electrons."}, "notes": ["Sites are numbered by element in the order of the structure's list, and are given only where an element's atoms differ by 0.05 e or more.", "A Bader charge is not an oxidation state: in a salt it's usually smaller, and in an alloy it also counts how the atoms share the space.", "Our own script averages the atoms' charges, and gives any maximum of the density on a bond between two like atoms of a non-metal or metalloid to those atoms.", "The values leave out spin–orbit coupling.", "The remaining notes are on the crystal's structure and ground state.", "The gap of a halide in r²SCAN+rVV10 is typically 25 to 35% too narrow, by our tests."], "caution": "The crystal's structure or ground state is in some doubt; see the notes after the results.", "structure": {"cell": {"a": 17.954, "b": 4.23, "c": 11.781, "beta": 117.15}, "sites": [["Sn", "4i", 0.1339, 0, 0.3958], ["Sn", "4i", 0.369, 0, 0.0903], ["I", "4i", 0.0856, 0, 0.7007], ["Cl", "4i", 0.2244, 0, 0.0913], ["Cl", "4i", 0.2818, 0, 0.4104], ["Cl", "4i", 0.4045, 0, 0.7728]], "relaxed_in": "r²SCAN+rVV10", "starting_structure": "a calculated one from the Alexandria database"}, "values": {"mean_charges_e": {"Sn": 1.24, "I": -0.48, "Cl": -0.67}, "charges_of_unlike_sites_e": {"Sn1": 1.3, "Sn2": 1.18}, "mean_basin_volumes_Å3": {"Sn": 25.5, "I": 46.6, "Cl": 31.2}}, "ground_state": {"method": "r²SCAN+rVV10", "program": "our DFT code", "energy_above_hull_meV_per_atom": 61, "magnetic_order": "none"}, "notes_on_the_results": {"notes": ["The basins leave out 4% of the cell, where the density is under 0.001 electrons per bohr³.", "The remaining notes are on the crystal's structure and ground state.", "The crystal's relaxation moved far from the starting structure."]}, "run_times": {"this_property": ["Our DFT code, r²SCAN+rVV10 single point with Bader charges (12 atoms, 108 k-points): 11 s on 16 vCPUs (Intel Xeon)."]}}